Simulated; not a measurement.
{"formula": "SrIn2S4", "space_group": "Fddd", "property": "large polarons", "method": {"name": "r²SCAN+rVV10, by Fröhlich's model and Feynman's solution of it, from the band masses, the Born charges and the vibrations at Γ, with the response to a field in r²SCAN", "program": "dft", "known_error": "In our tests on six simple semiconductors and halides, the electrons' coupling lay within 20% of the value that follows from measurements in five (listed by Devreese, arXiv:cond-mat/0004497) and was half of it in CuCl (whose measured phonon we took from memory), and holes, edges of d or f bands and compounds of Pb, Bi or Po weren't tested."}, "notes": ["Spin–orbit coupling is left out. Where an edge is made of the levels of In, other than s levels, it can change that carrier's mass severalfold, and the other values change with the mass.", "Masses are in electron masses, at the polar phonons' energy from each band edge, and α is the Fröhlich coupling. The model leaves out short-range forces, which can trap a carrier whatever its α.", "Here k is in the reciprocal vectors of the cell that is given.", "The remaining notes are on the crystal's structure and ground state.", "The gap in r²SCAN+rVV10 is typically 20 to 30% too narrow, by our tests."], "structure": {"origin_choice": 2, "cell": {"a": 13.066, "b": 20.901, "c": 21.098}, "sites": [["Sr", "8a", 0.125, 0.125, 0.125], ["Sr", "8b", 0.125, 0.125, 0.625], ["Sr", "16f", 0.125, 0.3717, 0.125], ["In", "32h", 0.0911, 0, 0.9464], ["In", "32h", 0.1242, 0.2507, 0.488], ["S", "32h", -0.0011, 0.0895, 0.9997], ["S", "32h", 0.006, 0.0016, 0.1565], ["S", "32h", 0.0014, 0.0888, 0.5], ["S", "32h", 0.0182, -0.0014, 0.6628]], "relaxed_in": "r²SCAN+rVV10", "starting_structure": "a measured one from the Crystallography Open Database"}, "values": {"electron_frohlich_coupling": 1.02, "electron_polaron_binding_meV": 34, "electron_polaron_mass_m_e": 0.35, "hole_frohlich_coupling": null, "hole_polaron_binding_meV": null, "hole_polaron_mass_m_e": null, "mean_longitudinal_polar_phonon_meV": 33}, "ground_state": {"method": "r²SCAN+rVV10", "program": "dft", "energy_above_hull_meV_per_atom": 0, "magnetic_order": "none"}, "notes_on_the_results": {"notes": ["ε∞ is 5.16 and ε₀ is 9.73, and 1/ε∞ − 1/ε₀, as a mean over directions, is 0.0911. The longitudinal polar modes that screen most lie between 23 and 45 meV.", "Electrons, at Γ: the conductivity mass is 0.29, and α uses ⟨√m⟩² = 0.29. Summed over the polar modes, α is 1.02, and with a mean phonon of 33 meV the length √(ħ/2mω) is 19.8 Å. The polaron is bound by 34.2 meV, and its mass is 0.35.", "Holes, at a point near k = (0, 0, 0.67): the conductivity mass is 1.1, and α uses ⟨√m⟩² = 1.4. Summed over the polar modes, α is 2.25, and with a mean phonon of 33 meV the length √(ħ/2mω) is 9.0 Å. The polaron is bound by 77.2 meV, and its mass is 2.1. With the band's anisotropy, the coupling adds to the polaron's mass, to first order, as α = 3.22 would in a round band. By direction and band, the masses run from about 0.53 to 16 or more, so one mass stands for them only roughly. The band is no ellipsoid, and by a rough estimate its warping could change the polaron's mass by over a fifth. Another valley at a point near k = (0, 0.71, 0), 0.09 eV further from the gap, is left out. None of these numbers for the holes counts as a value, since in some directions their band turns back short of the energy at which its mass is fitted, so that the fitted masses jump from one direction to the next.", "Each band within 0.12 eV of an edge is calculated out to 0.4 Å⁻¹ from it, and interpolated smoothly between the calculated directions. The conductivity mass is from the carriers' mean squared speed in those bands, by Boltzmann's weights. Their kT is set to two fifths of the phonons' energy, so that a parabolic band's current would be carried at that energy.", "For the coupling and the range of masses, a band is taken as a parabola in each direction, which understates α and the polaron's mass where it flattens further out. Where it doesn't reach the phonons' energy, the parabola is fitted where it comes nearest to that, and is rough. In the coupling, a split-off band counts by its Boltzmann factor at 300 K, or is left out if it's over 0.04 eV away and flat in some direction. A polaron's mass is the conductivity mass times the factor that Feynman's whole solution gives for the ellipsoid that best fits its band."]}, "run_times": {"this_property": ["r²SCAN+rVV10 finite-difference Γ-point phonons with their ground state (56 atoms, 16 k-points): 48 min on 16 vCPUs (Intel Xeon).", "r²SCAN DFPT permittivity and Born charges with their ground state (56 atoms, 16 k-points, further k-points of its own for the field's response): 1.8 min on 16 vCPUs (AMD EPYC).", "r²SCAN+rVV10 single point with band energies, 5 runs (56 atoms, 2×2×2 k-mesh): from 19 s (bands at 4 k-points) to 3.9 min (bands at 105 k-points) on 16 vCPUs (Intel Xeon), summing to 8.0 min.", "r²SCAN+rVV10 single point with band energies (56 atoms, 2×2×2 k-mesh, bands at 169 k-points): 3.1 min on 16 vCPUs (Intel Xeon).", "Together these used 16 vCPU-hours."]}}